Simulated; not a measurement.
{"formula": "MgMnS2", "space_group": "R3m", "property": "relaxed structure and formation energy", "method": {"name": "r²SCAN", "program": "dft", "known_error": "On compounds other than oxides and halides in our tests, it missed measured formation enthalpies by 0.06 eV per atom and volumes by 1.6% on average. Its competing phases and elements may have used one too. Put on one zero, their energies agreed within 0.13 meV per atom in nine of ten, but about one magnetic run in fifty ended in another state."}, "notes": ["A learned potential took the relaxation's first steps, and DFT finished it. No distortion of lower symmetry was looked for, except any that an order of spins or orbitals brings, so the crystal may be unstable against one.", "The hull is built from a list of measured and predicted phases of these elements, in the same method. Most of those were relaxed by a learned potential and then loosely by DFT, which in a few left the potential's cell as it was.", "In our tests the cohesive energies of 22 transition metals missed by 0.4 eV per atom on average, and a compound carries its elements' errors in proportion.", "A label such as S1 counts that element's sites, in the structure's order.", "The formation energy is relative to hcp Mg, antiferromagnetic δ-Mn (lower in r²SCAN than its usual form) and orthorhombic S₈.", "Its gap is called direct or indirect in the zone of the magnetic cell, which is 4 times as large as the crystal's primitive cell and folds its bands.", "r²SCAN can choose the wrong magnetic order, or give one to a crystal that really has none."], "caution": "Some of these results are doubtful; see the notes after them.", "values": {"formation_energy_eV_per_atom": -1.371, "energy_above_hull_meV_per_atom": 27, "cohesive_energy_eV_per_atom": 4.08, "band_gap_eV": 2.49, "gap_is_direct": false, "least_direct_gap_eV": 2.53, "density_g_per_cm3": 2.69, "volume_Å3_per_atom": 22.11, "magnetic_order": "antiferromagnetic", "kind_of_order_is_decided_in_this_method": true, "net_moment_μB_per_formula_unit": 0.0, "dimensions_of_bonding": 3, "is_polar": true, "nearest_neighbours_Å": {"Mn–S": 2.42, "Mg–S": 2.43}, "neighbours": {"Mg": "4 S (3 at 2.43 and 1 at 2.46 Å) [MgS₄ tetrahedron]", "Mn": "4 S at 2.42 Å [MnS₄ tetrahedron]", "S1": "1 Mn at 2.42 Å and 3 Mg at 2.43 Å", "S2": "3 Mn at 2.42 Å and 1 Mg at 2.46 Å"}, "shortest_distances_of_other_pairs_Å": {"Mg–Mg": 3.97, "Mn–Mn": 3.97, "Mg–Mn": 3.97}, "lowest_mixture_of_other_formulas": [{"formula": "MgS", "space_group": "Fm-3m", "share_of_atoms": 0.5, "formation_energy_eV_per_atom": -1.677, "structure_is_from": "the Materials Project"}, {"formula": "MnS", "space_group": "F-43m", "share_of_atoms": 0.5, "formation_energy_eV_per_atom": -1.12, "structure_is_from": "the Materials Project"}], "energy_above_that_mixture_meV_per_atom": 27}, "structure": {"cell": {"a": 3.968, "c": 19.458}, "sites": [["Mg", "3a", 0, 0, 0], ["Mn", "3a", 0, 0, 0.5], ["S", "3a", 0, 0, 0.3757], ["S", "3a", 0, 0, 0.8737]], "relaxed_in": "r²SCAN", "before_relaxation": {"source": "a calculated one from the Alexandria database", "space_group": "R3m", "cell": {"a": 4.013, "c": 19.461}, "sites": [["Mg", "3a", 0, 0, 0], ["Mn", "3a", 0, 0, 0.4994], ["S", "3a", 0, 0, 0.3755], ["S", "3a", 0, 0, 0.8732]]}}, "notes_on_the_results": {"notes": ["Through its 4 S, Mg shares corners with 6 Mg (Mg–S–Mg 109°) and 6 Mn. Through its 4 S, Mn shares corners with 6 Mg and 6 Mn (Mn–S–Mn 110°).", "The MnS in the mixture lies 45 meV per atom below its usual form, which is in space group Fm-3m (COD 9008675).", "Another structure of this formula, one from the Materials Project in space group R3m too but 18% smaller in volume, lies 138 meV per atom above the crystal.", "A non-collinear magnetic order, of which none was calculated, is likely to be lower.", "In its magnetic order, a distortion shifts atoms by up to 0.02 Å, which is averaged out in the structure that is given. Before that averaging, Mn has 4 S (1 at 2.40, 1 at 2.42 and 2 at 2.43 Å).", "Without a U, the gap in r²SCAN of a compound with moments on an open d shell can be several times too narrow."]}, "run_times": {"relaxation_and_ground_state": ["The learned potential PET-OMat, first guess at the structure, which DFT may not use (4 atoms): 7 s on 4 vCPUs (AMD EPYC).", "r²SCAN single point, 10 runs (spin-polarised): from 6 s (4 atoms, 108 k-points) to 21 s (16 atoms, 32 k-points, light settings) on 4 vCPUs (AMD EPYC), summing to 1.8 min.", "r²SCAN single point, 2 runs (spin-polarised): 7 s (8 atoms, 256 k-points) and 18 s (16 atoms, 128 k-points) on 16 vCPUs (AMD EPYC).", "r²SCAN relaxation (4 atoms, 108 k-points, spin-polarised, 5 steps): 10 s on 4 vCPUs (AMD EPYC).", "r²SCAN relaxation, 2 runs (spin-polarised, 5 steps): 9 s (8 atoms, 60 k-points) and 15 s (16 atoms, 36 k-points) on 16 vCPUs (AMD EPYC).", "r²SCAN single point with band energies, 2 runs (16 atoms, 128 k-points, spin-polarised): 24 s (bands at 19 k-points) and 42 s (bands at 76 k-points) on 16 vCPUs (AMD EPYC).", "Together these used 39 vCPU-minutes."]}}